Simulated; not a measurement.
{"formula": "C21H40N8O11", "space_group": "P1", "property": "orbital make-up of the electronic states", "method": {"name": "r²SCAN+rVV10, with Löwdin's projections of the states", "program": "our DFT code", "known_error": "In our tests on 61 crystals, our DFT code and VASP agreed within 0.05 eV on a centre and 1 point on a share nine times in ten, but another choice of orbitals often changes a share by 10 to 60% of itself, and typically moves a centre by 0.1 eV, or by 0.3 for an early metal's d and 0.7 for a metal's p."}, "notes": ["Our DFT code projects the states on free atoms' orbitals, made orthogonal by Löwdin's method, and our own script averages over energy, so counts and shares are approximate.", "A shell's centre is the mean energy of the middle 80% of its filled states, over all its element's atoms, and its marks are the means around their 10% and 90% points. Its count includes its share of the bonds, so a formally empty shell has one too.", "What a shell has below the lowest energy that is counted, as in the 2s bands of N, O and F, is left out, so its count can be short.", "Energies are from the valence-band top, and states are counted down to −12 eV. A shell may have gaps between its marks, so its centre is a mean and needn't be a level. Weight in a distant band can pull a mark far out, and the centre too.", "The shares of the highest filled and the lowest empty state are means over any states that are degenerate with them. Those within 0.3 eV can differ, since a flatter band nearby can outweigh that state.", "The rest of the states lies in shells that aren't named, such as most elements' outer s, or in no orbital, as between the atoms.", "The remaining notes are on the crystal's structure and ground state.", "In a crystal of molecules, the gap in r²SCAN+rVV10 was typically 35 to 45% narrower than by G₀W₀ in our tests."], "values": {"filled_shells": {"C 2p": {"electrons_per_atom": 2.5, "centre_eV": -5.05, "lower_mark_eV": -8.7, "upper_mark_eV": -2.5}, "H 1s": {"electrons_per_atom": 0.6, "centre_eV": -5.68, "lower_mark_eV": -9.7, "upper_mark_eV": -2.6}, "O 2p": {"electrons_per_atom": 4.8, "centre_eV": -3.14, "lower_mark_eV": -7.1, "upper_mark_eV": -0.6}, "N 2p": {"electrons_per_atom": 3.8, "centre_eV": -5.18, "lower_mark_eV": -9.6, "upper_mark_eV": -0.8}}, "shares_within_0.3_eV_of_the_valence_band_top_percent": {"O 2p": 51, "N 2p": 29, "C 2p": 12, "H 1s": 4, "the rest": 4}, "shares_within_0.3_eV_of_the_conduction_band_bottom_percent": {"C 2p": 50, "O 2p": 18, "N 2p": 15, "H 1s": 9, "the rest": 9}, "shares_of_the_highest_filled_state_percent": {"O 2p": 50, "N 2p": 29, "C 2p": 12, "H 1s": 5, "the rest": 4}, "shares_of_the_lowest_empty_state_percent": {"C 2p": 51, "O 2p": 18, "N 2p": 16, "H 1s": 7, "the rest": 8}}, "structure": {"cell": {"a": 7.437, "b": 8.992, "c": 10.314, "alpha": 86.31, "beta": 78.66, "gamma": 79.66}, "sites": [["C", "1a", 0, 0, 0], ["C", "1a", -0.007, 0.6108, 0.3352], ["C", "1a", 0.1513, 0.6359, 0.5136], ["C", "1a", 0.1747, 0.5912, 0.6525], ["C", "1a", 0.3104, 0.2122, 0.136], ["C", "1a", 0.3247, 0.2358, 0.3757], ["C", "1a", 0.3799, 0.5867, 0.9864], ["C", "1a", 0.3837, 0.1331, 0.2563], ["C", "1a", 0.4008, 0.3237, 0.9129], ["C", "1a", 0.4465, 0.9215, 0.6554], ["C", "1a", 0.4792, 0.4712, 0.8853], ["C", "1a", 0.4753, 0.2206, 0.7949], ["C", "1a", 0.4813, 0.3284, 0.3583], ["C", "1a", 0.6032, 0.9709, 0.7103], ["C", "1a", 0.6546, 0.2107, 0.3141], ["C", "1a", 0.6929, 0.0009, 0.1561], ["C", "1a", 0.7334, 0.8337, 0.7526], ["C", "1a", 0.8345, 0.5351, 0.3129], ["C", "1a", 0.9059, 0.9802, 0.1434], ["C", "1a", 0.9411, 0.7806, 0.3113], ["C", "1a", 0.9459, 0.156, 0.9427], ["H", "1a", -0.0082, 0.2804, 0.7729], ["H", "1a", 0.0522, 0.7519, 0.1163], ["H", "1a", 0.0495, 0.5586, 0.7131], ["H", "1a", 0.1087, -0.0169, 0.5996], ["H", "1a", 0.1197, 0.5694, 0.2639], ["H", "1a", 0.1447, 0.1073, 0.7788], ["H", "1a", 0.1512, 0.9745, 0.9912], ["H", "1a", 0.2116, 0.6849, 0.6981], ["H", "1a", 0.1865, 0.302, 0.3777], ["H", "1a", 0.2495, 0.3481, 0.9213], ["H", "1a", 0.2875, 0.4941, 0.6493], ["H", "1a", 0.3214, 0.1663, 0.4665], ["H", "1a", 0.3285, 0.0273, 0.2745], ["H", "1a", 0.4308, 0.7378, 0.1085], ["H", "1a", 0.4039, 0.81, 0.501], ["H", "1a", 0.4554, 0.5177, 0.7886], ["H", "1a", 0.4663, 0.4172, 0.2814], ["H", "1a", 0.4873, 0.381, 0.4491], ["H", "1a", 0.5337, 0.0328, 0.9132], ["H", "1a", 0.5759, 0.2364, 0.0461], ["H", "1a", 0.6287, 0.6265, 0.0232], ["H", "1a", 0.6288, 0.4497, 0.8827], ["H", "1a", 0.6327, 0.8494, 0.4899], ["H", "1a", 0.6651, 0.7755, 0.8392], ["H", "1a", 0.6815, 0.0322, 0.6301], ["H", "1a", 0.7064, 0.151, 0.3988], ["H", "1a", 0.7043, 0.581, 0.378], ["H", "1a", 0.7223, 0.3272, 0.6242], ["H", "1a", 0.7664, 0.2578, 0.25], ["H", "1a", 0.7804, 0.7552, 0.6719], ["H", "1a", 0.8556, 0.8691, 0.7763], ["H", "1a", 0.8166, 0.5509, 0.2103], ["H", "1a", 0.875, 0.4336, 0.9833], ["H", "1a", 0.868, 0.4145, 0.3352], ["H", "1a", 0.9146, 0.2292, 0.5786], ["H", "1a", 0.9444, 0.0597, 0.2038], ["H", "1a", 0.9638, 0.9178, 0.9399], ["H", "1a", 0.9539, 0.4995, 0.5244], ["H", "1a", 0.998, 0.5591, 0.9732], ["H", "1a", 0.9891, 0.9691, 0.4933], ["O", "1a", 0.0215, 0.0404, 0.5481], ["O", "1a", 0.1426, 0.2356, 0.1356], ["O", "1a", 0.2068, 0.6182, 0.0087], ["O", "1a", 0.2459, 0.7207, 0.4413], ["O", "1a", 0.2828, 0.9382, 0.7173], ["O", "1a", 0.4798, 0.2743, 0.6808], ["O", "1a", 0.6243, 0.9237, 0.0896], ["O", "1a", 0.8145, 0.2479, 0.0019], ["O", "1a", 0.8587, 0.8676, 0.4012], ["O", "1a", 0.8544, 0.332, 0.6053], ["O", "1a", 0.8786, 0.54, 0.9591], ["N", "1a", 0.0226, 0.5775, 0.4687], ["N", "1a", 0.0435, 0.189, 0.8255], ["N", "1a", 0.4399, 0.2535, 0.0363], ["N", "1a", 0.4867, 0.6513, 0.0472], ["N", "1a", 0.4986, 0.8564, 0.5393], ["N", "1a", 0.532, 0.0732, 0.819], ["N", "1a", 0.587, 0.1044, 0.2396], ["N", "1a", 0.9756, 0.8269, 0.1854]], "relaxed_in": "r²SCAN+rVV10", "starting_structure": "a measured one from the Crystallography Open Database"}, "ground_state": {"method": "r²SCAN+rVV10", "program": "our DFT code", "energy_above_hull_meV_per_atom": 109, "magnetic_order": "none"}, "notes_on_the_results": {"notes": ["The remaining notes are on the crystal's structure and ground state.", "Its volume ends 5% smaller than in the measured structure from which it began. The calculation leaves out thermal and zero-point expansion."]}, "run_times": {"this_property": ["Our DFT code, r²SCAN+rVV10 single point with density of states (80 atoms, 36 k-points, 336-point k-mesh for the density of states): 13 min on 16 vCPUs (Intel Xeon)."]}}